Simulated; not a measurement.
{"formula": "GeSeF", "space_group": "C2/m", "property": "orbital make-up of the electronic states", "method": {"name": "r²SCAN+rVV10, with Löwdin's projections of the states", "program": "our DFT code", "known_error": "In our tests on 61 crystals, our DFT code and VASP agreed within 0.05 eV on a centre and 1 point on a share nine times in ten, but another choice of orbitals often changes a share by 10 to 60% of itself, and typically moves a centre by 0.1 eV, or by 0.3 for an early metal's d and 0.7 for a metal's p."}, "notes": ["Our DFT code projects the states on free atoms' orbitals, made orthogonal by Löwdin's method, and our own script averages over energy, so counts and shares are approximate.", "A shell's centre is the mean energy of the middle 80% of its filled states, over all its element's atoms, and its marks are the means around their 10% and 90% points. Its count includes its share of the bonds, so a formally empty shell has one too.", "What a shell has below the lowest energy that is counted, as in the 2s bands of N, O and F, is left out, so its count can be short.", "Energies are from the valence-band top, and states are counted down to −12 eV, or −17 for Ge 4s. A shell may have gaps between its marks, so its centre is a mean and needn't be a level. Weight in a distant band can pull a mark far out, and the centre too.", "The shares of the highest filled and the lowest empty state are means over any states that are degenerate with them. Those within 0.3 eV can differ, since a flatter band nearby can outweigh that state.", "The rest of the states lies in shells that aren't named, such as most elements' outer s, or in no orbital, as between the atoms.", "These states are calculated without spin–orbit coupling, which would split Se 4p.", "The remaining notes are on the crystal's structure and ground state.", "The gap in r²SCAN+rVV10 is typically 20 to 30% too narrow, by our tests."], "values": {"filled_shells": {"Ge 4s": {"electrons_per_atom": 1.2, "centre_eV": -8.97, "lower_mark_eV": -13.8, "upper_mark_eV": -4.2}, "Ge 4p": {"electrons_per_atom": 1.6, "centre_eV": -4.02, "lower_mark_eV": -7.1, "upper_mark_eV": -1.6}, "Se 4p": {"electrons_per_atom": 4.2, "centre_eV": -2.34, "lower_mark_eV": -5.8, "upper_mark_eV": -0.6}, "F 2p": {"electrons_per_atom": 5.5, "centre_eV": -4.87, "lower_mark_eV": -6.9, "upper_mark_eV": -3.2}}, "shares_within_0.3_eV_of_the_valence_band_top_percent": {"Se 4p": 81, "Ge 4p": 8, "F 2p": 5, "Ge 4s": 3, "the rest": 3}, "shares_within_0.3_eV_of_the_conduction_band_bottom_percent": {"Ge 4s": 47, "Se 4p": 39, "F 2p": 6, "Ge 4p": 3, "the rest": 5}, "shares_of_the_highest_filled_state_percent": {"Se 4p": 81, "Ge 4p": 8, "F 2p": 6, "Ge 4s": 3, "the rest": 2}, "shares_of_the_lowest_empty_state_percent": {"Ge 4s": 48, "Se 4p": 39, "F 2p": 6, "Ge 4p": 2, "the rest": 5}}, "structure": {"cell": {"a": 14.712, "b": 3.599, "c": 5.435, "beta": 107.79}, "sites": [["Ge", "4i", 0.0827, 0, 0.4967], ["Se", "4i", 0.3698, 0, 0.7125], ["F", "4i", 0.1483, 0, 0.8248]], "relaxed_in": "r²SCAN+rVV10", "starting_structure": "a calculated one from the Alexandria database"}, "ground_state": {"method": "r²SCAN+rVV10", "program": "our DFT code", "energy_above_hull_meV_per_atom": 88, "magnetic_order": "none"}, "run_times": {"this_property": ["Our DFT code, r²SCAN+rVV10 single point with density of states (6 atoms, 245 k-points, 2,816-point k-mesh for the density of states): 25 s on 16 vCPUs (AMD EPYC)."]}}